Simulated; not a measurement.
{"formula": "HgGa2TeS3", "space_group": "P1", "property": "refractive index and optical absorption", "method": {"name": "r²SCAN+rVV10 by independent particles, moved to HSE06's gap, without excitons, local fields, phonons or spin–orbit coupling", "program": "dft", "known_error": "In our tests on 54 crystals with direct gaps over 1.2 eV, it missed the refractive index measured below the gap by 3% on average, while Abbe numbers were about a quarter too high, and absorption near the edge was often only half the measured."}, "notes": ["If p, d or f levels of Hg and Te form a band edge, spin–orbit coupling mixes them, which can shrink the spread between polarisations.", "The onsets share the error of HSE06's gap. In our tests on 150 semiconductors to which it gave 1 to 4 eV, HSE06 missed the measured gap by 0.3 eV on average, and was up to about 1 eV too narrow in ionic ones.", "The remaining notes are on the crystal's structure and ground state.", "The gap in r²SCAN+rVV10 is typically 20 to 30% too narrow, by our tests."], "caution": "Some of these results are doubtful; see the notes after them.", "structure": {"cell": {"a": 5.641, "b": 5.814, "c": 6.498, "alpha": 113.61, "beta": 113.58, "gamma": 92.32}, "sites": [["Hg", "1a", 0, 0, 0], ["Ga", "1a", 0.5015, 0.4827, 0.9919], ["Ga", "1a", 0.7597, 0.2672, 0.511], ["Te", "1a", 0.3874, 0.8505, 0.3039], ["S", "1a", 0.1259, 0.1492, 0.7278], ["S", "1a", 0.6049, 0.5872, 0.7299], ["S", "1a", 0.8544, 0.3882, 0.2528]], "relaxed_in": "r²SCAN+rVV10", "starting_structure": "a calculated one from the Open Quantum Materials Database"}, "values": {"refractive_index_at_long_wavelengths": 2.63, "electronic_permittivity": 6.93, "refractive_index_at_589_nm": 2.92, "refractive_index_at_589_nm_by_polarisation": {"at 61° from b": 2.83, "at 14° from c": 2.92, "at 39° from a": 3.0}, "birefringence_at_long_wavelengths": 0.106, "birefringence_at_589_nm": 0.179, "abbe_number": null, "onset_of_direct_absorption_at_1_per_μm_eV": 2.28, "onset_above_band_gap_eV": 0.16, "onset_of_direct_absorption_at_10_per_μm_eV": 3.05, "direct_absorption_at_589_nm_per_μm": 0, "efficiency_of_an_ideal_solar_cell_0.5_μm_thick_by_direct_absorption_percent": 16.5}, "ground_state": {"method": "r²SCAN+rVV10", "program": "dft", "energy_above_hull_meV_per_atom": 52, "magnetic_order": "none"}, "notes_on_the_results": {"notes": ["Every transition is moved up by 0.53 eV, which makes the least direct gap 2.12 eV, as in HSE06. That is also its band gap.", "The transition across r²SCAN+rVV10's least direct gap, at Γ, is allowed: its Kane energy 2|p|²/m is 2.51 eV, as a mean over polarisations.", "Some polarisation reaches 1 per μm at 2.14 eV, and at 2.51 eV all of them do, a spread of 0.37 eV. The first polarisation lies at 26° from a and the last at 62° from c, 84° apart.", "Up to 9 eV, the mean ε₂, smoothed by 0.1 eV, has peaks of 8.2 at 4.6 eV and 9.0 at 6.1 eV.", "The mean index rises by 0.2645 from 656 to 486 nm, for an Abbe number of 7.3, which doesn't count, since the crystal absorbs at or near those wavelengths.", "Sunlight (AM1.5G) offers 12.1 mA/cm² above the band gap of 2.12 eV, of which a film 500 nm thick on a mirror, with no reflection at its front, absorbs 9.9. With only the radiative loss of a perfect absorber with that gap, a film's efficiency would be 16.5%.", "Spin–orbit coupling, which is left out, narrows the least direct gap by 0.06 eV, and may move the onsets by as much. The absorption at 589 nm could then be much stronger."]}, "run_times": {"this_property": ["HSE06 single point with band energies (7 atoms, 4×4×4 k-mesh, bands at 2 k-points): 25 s on 16 vCPUs (Intel Xeon).", "r²SCAN+rVV10 single point with independent-particle optics (7 atoms, 100 k-points, 73 bands, k·p interpolation between the k-points): 66 s on 4 vCPUs (Intel Xeon).", "r²SCAN+rVV10 single point with independent-particle optics (7 atoms, 100 k-points, 1 k-point for the optics, 13 empty bands): 55 s on 4 vCPUs (Intel Xeon).", "Together these used 15 vCPU-minutes."]}}